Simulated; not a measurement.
{"formula": "Mg2Pd8Ga", "space_group": "C2/m", "property": "Bader charges", "method": {"name": "r²SCAN, with Bader's analysis of the density", "program": "our DFT code", "known_error": "In our tests on over 100 crystals, our DFT code's and VASP's mean charges of an element differed by 0.01 e in the median, and by about 0.3 e at most, in perchlorates, where our DFT code's match a calculation with all the electrons."}, "notes": ["Sites are numbered by element in the order of the structure's list, and are given only where an element's atoms differ by 0.05 e or more.", "A Bader charge is not an oxidation state: in a salt it's usually smaller, and in an alloy it also counts how the atoms share the space.", "Our own script averages the atoms' charges, and gives any maximum of the density on a bond between two like atoms of a non-metal or metalloid to those atoms.", "Electrons between the atoms, as in an electride, count as an atom's unless the density has a maximum there."], "values": {"mean_charges_e": {"Mg": 1.6, "Pd": -0.48, "Ga": 0.67}, "charges_of_unlike_sites_e": {"Pd1": -0.5, "Pd2": -0.55, "Pd3": -0.58, "Pd4": -0.31}, "mean_basin_volumes_Å3": {"Mg": 5.4, "Pd": 17.9, "Ga": 12.0}}, "structure": {"cell": {"a": 13.971, "b": 4.111, "c": 5.947, "beta": 103.56}, "sites": [["Mg", "4i", 0.2814, 0, 0.3443], ["Pd", "4i", 0.0931, 0, 0.448], ["Pd", "4i", 0.1723, 0, 0.9153], ["Pd", "4i", 0.3513, 0, 0.8026], ["Pd", "4i", 0.4627, 0, 0.2607], ["Ga", "2a", 0, 0, 0]], "relaxed_in": "r²SCAN", "starting_structure": "a calculated one from the Alexandria database"}, "ground_state": {"method": "r²SCAN", "program": "our DFT code", "energy_above_hull_meV_per_atom": 39, "magnetic_order": "none"}, "run_times": {"this_property": ["Our DFT code, r²SCAN single point with Bader charges (11 atoms, 576 k-points): 19 s on 16 vCPUs (AMD EPYC)."]}}